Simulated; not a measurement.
{"formula": "Ca2Pt2Zn", "space_group": "Immm", "property": "relaxed structure and formation energy", "method": {"name": "r²SCAN", "program": "our DFT code", "known_error": "On alloys and other crystals with few anions or none in our tests, it missed measured formation enthalpies by 0.05 eV per atom and volumes by 1.5% on average. Its competing phases and elements may have used any of our builds. Put on one zero, their energies agreed within 0.13 meV per atom in nine of ten, but about one magnetic run in fifty ended in another state."}, "notes": ["A learned potential took the relaxation's first steps, and DFT finished it. No distortion of lower symmetry was looked for, except any that an order of spins or orbitals brings, so the crystal may be unstable against one.", "The values with spin–orbit coupling rest on a further run, with no atom moved. All the others leave it out. In our tests on six compounds, our DFT code and VASP differed by 0.01 eV per atom on average in the coupling's effect on the formation energy.", "The hull is built from a list of measured and predicted phases of these elements, in the same method. Most of those were relaxed by a learned potential and then loosely by DFT, which in a few left the potential's cell as it was.", "In our tests the cohesive energies of 22 transition metals missed by 0.4 eV per atom on average, and a compound carries its elements' errors in proportion.", "The states at the Fermi level are averaged over about 0.1 eV.", "The formation energy is relative to fcc Ca, fcc Pt and hcp Zn.", "Our list of phases has no other structure of this formula, so none was compared."], "structure": {"cell": {"a": 4.224, "b": 5.68, "c": 8.697}, "sites": [["Ca", "4i", 0, 0, 0.3023], ["Pt", "4g", 0, 0.2589, 0], ["Zn", "2b", 0, 0.5, 0.5]], "relaxed_in": "r²SCAN", "before_relaxation": {"source": "a calculated one, made by putting other elements into a structure from the Materials Project or the Crystallography Open Database and relaxing it with the learned potential PET-OMat", "space_group": "Immm", "cell": {"a": 4.287, "b": 5.677, "c": 8.821}, "sites": [["Ca", "4i", 0, 0, 0.3028], ["Pt", "4g", 0, 0.2592, 0], ["Zn", "2b", 0, 0.5, 0.5]]}}, "values": {"formation_energy_eV_per_atom": -0.952, "energy_above_hull_meV_per_atom": 0, "cohesive_energy_eV_per_atom": 4.35, "band_gap_eV": 0.0, "states_at_fermi_level_per_eV_per_atom": 0.4, "unenhanced_sommerfeld_coefficient_mJ_per_K2_per_mol_of_atoms": 0.94, "density_g_per_cm3": 8.53, "volume_Å3_per_atom": 20.87, "magnetic_order": "none", "formation_energy_with_spin_orbit_eV_per_atom": -0.924, "band_gap_with_spin_orbit_eV": 0.0, "states_at_fermi_level_with_spin_orbit_per_eV_per_atom": 0.37, "dimensions_of_bonding": 3, "is_polar": false, "nearest_neighbours_Å": {"Pt–Zn": 2.57, "Ca–Pt": 3.01}, "neighbours": {"Ca": "6 Pt (2 at 3.01 and 4 at 3.05 Å), 4 Zn (2 at 3.32 and 2 at 3.37 Å) and 5 Ca (1 at 3.44 and 4 at 3.65 Å)", "Pt": "2 Zn at 2.57 Å, 2 Pt at 2.74 and 2.94 Å and 6 Ca (2 at 3.01 and 4 at 3.05 Å)", "Zn": "4 Pt at 2.57 Å and 8 Ca (4 at 3.32 and 4 at 3.37 Å) [icosahedron]"}, "lowest_mixture_of_other_formulas": [{"formula": "Ca3Pt3Zn", "space_group": "Cmcm", "share_of_atoms": 0.7, "formation_energy_eV_per_atom": -0.95, "structure_is_from": "Alexandria"}, {"formula": "CaPtZn", "space_group": "Pnma", "share_of_atoms": 0.3, "formation_energy_eV_per_atom": -0.862, "structure_is_by_analogy": true}], "energy_above_that_mixture_meV_per_atom": -29}, "notes_on_the_results": {"notes": ["The relaxed crystal is itself among the listed phases, one built by analogy with a form of Ca₂MgPt₂.", "No lower state came from starting with parallel spins."]}, "run_times": {"relaxation_and_ground_state": ["The learned potential PET-MAD, first guess at the structure, which DFT may not use (5 atoms): 12 s on 4 vCPUs (AMD EPYC).", "Our DFT code, r²SCAN single point, 5 runs (5 atoms): from 5 s (288 k-points, light settings) to 15 s (864 k-points) on 4 vCPUs (AMD EPYC), summing to 49 s.", "Our DFT code, r²SCAN relaxation (5 atoms, 432 k-points, 4 steps): 14 s on 4 vCPUs (AMD EPYC).", "Our DFT code, r²SCAN relaxation (5 atoms, 864 k-points, 4 steps): 8 s on 16 vCPUs (AMD EPYC).", "Our DFT code, r²SCAN single point with band energies (5 atoms, 576 k-points, bands at 331 k-points): 16 s on 4 vCPUs (AMD EPYC).", "Our DFT code, r²SCAN single point with density of states (5 atoms, 256 k-points, 2,048-point k-mesh for the density of states): 13 s on 4 vCPUs (AMD EPYC).", "Our DFT code, r²SCAN+SOC single point with density of states (5 atoms, 256 k-points, 2,048-point k-mesh for the density of states): 24 s on 16 vCPUs (AMD EPYC).", "Together these used 15 vCPU-minutes."]}}